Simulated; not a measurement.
{"reaction": "[WOF₄(H₂O)] + H⁺ + e⁻ ⇌ [WF₄(OH)(H₂O)]", "what": "Reduction of W(VI) with 4 × fluoride, at a net charge of 0, to W(V), with a proton for each electron", "ligand": {"name": "fluoride", "as_a_neutral_molecule": "HF", "SMILES_without_its_movable_protons,_and_with_its_donors_numbered": "[F-:1]"}, "about": "An equilibrium in water at 25 °C and infinite dilution, of the sort that decides what wet etches, cleans and polishes dissolve and keep in solution. A complex here has one central atom, and is given in its lowest form found, with whatever number of bound waters that has. Ions and ligands are crossed to fill series, so many of these species would really precipitate, polymerise or react further, or form too slowly to be seen, and none of that is considered.", "series": ["Reduction of M(VI) with 4 × fluoride, at a net charge of 0, to M(V), with a proton for each electron", "Reduction of W(VI) with 4 × L, at a net charge of 0, to W(V), with a proton for each electron", "Reduction of W(VI) with n × fluoride, at a net charge of 0, to W(V), with a proton for each electron", "Reduction of W(VI) with 4 × fluoride, at a net charge of q, to W(V), with a proton for each electron"], "method": {"solvent": "There are two models of the water, both inside a continuum. The fuller one gives each solute 12 explicit outer waters, beyond any that are bound to its centre. The other has no outer waters. The continuum has no hydrogen bonds, and hydrates small or highly charged ions too weakly, so without outer waters a reaction that neutralises charge is often too favourable by many powers of ten.", "structures": "The learned potential OrbMol-v2, with a cheap continuum and corrections from DFT, searched the number of bound waters, the donors, the protons' places, the shape and the conformation. The lowest forms were then relaxed in B3LYP-D4 by PySCF, in C-PCM water with SMD's radii, with def2-SVP on H to F, def2-TZVP on heavier atoms (less the main groups' f functions), and diffuse functions on N, chalcogens and halogens. They were ranked by their free energy in ωB97M-V, the main method, less 8 kJ/mol for each bound water, which is our estimate of its gain from outer waters. The lowest was given outer waters, as were any close second and any likely form with one or two more bound waters, which may last only among outer ones. The lowest of those was then taken, by that method and the potential's vibrations, or by DFT's own where those were in doubt. It's used in every method. The model with no outer waters uses the form from which that cluster was begun, which needn't be its own lowest. Except under its clusters, a species is described below as it is with no outer waters.", "outer_waters": "The learned potential searched about 250 arrangements of the outer waters on that form, and B3LYP-D4 relaxed the whole of the likeliest cluster in which the solute keeps its protons and ligands. Its vibrations are from one-sided differences of DFT's forces, less the potential's estimate of their anharmonic error. A solute X has the chemical potential of X(H₂O)₁₂, less that of (H₂O)₁₂ at a twelfth of the liquid's concentration. One minimum so stands for the liquid's many arrangements. Bound waters may come off as it relaxes, which leaves more than 12 outer ones, and those further ones are subtracted at water's own chemical potential. The solute's conformation isn't searched again among the waters, so it may keep an inner hydrogen bond that they would really open. A free ligand, or an ion with only water's ligands, usually has the mean of two or three independent searches. Any CCSD(T) value with outer waters is ωB97M-V's, plus what CCSD(T) changes in the reaction without them, in which each proton is for this counted as H₃O⁺ less H₂O. There is none if a species has another form among the waters.", "free_energies": "All methods share the terms for nuclear motion: a rigid rotor with B3LYP-D4's unscaled harmonic vibrations, from differences of its forces, with Grimme's free-rotor entropy for modes under about 100 cm⁻¹. Small imaginary wavenumbers, which waters' nearly free turns often give, count as real. The terms include the spin's multiplicity and the symmetry number, which for a complex and its clusters is that of its donors on the nearest ideal polyhedron, halved if it's chiral and its ligand isn't. A linear complex has the whole molecule's, if that is larger. Other forms, conformers and orbital degeneracy aren't counted. Solutes are at 1 mol/L, and water is the pure liquid.", "stand_ins": "So it searched again, with a closed-shell element standing in for the centre, for the outer waters of [WOF₄(H₂O)], and for the outer waters of [WF₄(OH)(H₂O)]. DFT relaxed both results with the real element, and the second was taken if it was clearly lower or a new form.", "energies": "Final energies are single points by PySCF, in the def2-TZVPD basis with density fitting, in SMD's continuum of water at 25 °C, with SMD18's radii for Br and I and at least 2 Å for each metal. Elements past Kr have def2's scalar-relativistic core potentials, and there is no other relativity, no spin–orbit coupling and no counterpoise correction. The second continuum is C-PCM, with 1.2 times the van der Waals radii (1.32 Å for H, and at least 2.4 Å for metals) and no surface tensions. The values in a vacuum are on the same structures. There most ions with two or more negative charges don't bind their last electrons, which only the basis holds in. Open shells are unrestricted. Several fillings of the centre's open shell were tried where its levels lie close.", "water": "With outer waters, a water molecule's chemical potential is the step from (H₂O)₁₂ to (H₂O)₁₃, by the means of about 16 searches of each. Without them, it's that of one molecule in the continuum, at 55.34 mol/L.", "electrons": "The electron is at the standard hydrogen electrode, with H₂ gas at 1 bar calculated in the same method.", "properties": "Charges, spins and Wiberg's bond orders are of ωB97M-V's orbitals in SMD, in intrinsic atomic orbitals that are built on the free atoms' Hartree–Fock orbitals. The frontier levels are that calculation's too, where the lowest empty one is often a diffuse state, and the dipole is about the centre of mass.", "tests": "Of 464 species that were searched again with twice the starts, 13 came out over 14 kJ/mol lower with outer waters, which is 2.5 powers of ten in a constant, and 13 as much higher. The largest fall was 25 kJ/mol. Of 925 searches of outer waters on ions that had several, 1 ended over 25 kJ/mol above their middle one, or the lower of two. Such a stray is left out, but wouldn't be noticed in a complex with a ligand, which nearly always has only one. In 189 reactions with no outer waters, ωB97M-V/def2-QZVPPD was 2.9 kJ/mol from the main method on average (4.2% of their free energies' mean size). In 189 reactions with no outer waters, ωB97M-V by Psi4 was 0.9 kJ/mol from the main method on average (1.3% of their free energies' mean size).", "runs": "The runs below include those on rival forms, whose warnings needn't apply to the forms that are used."}, "no_value_with_outer_waters": "No cluster of [WF₄(OH)(H₂O)] lasted in DFT: in 5 attempts, a hydroxide or hydronium ion split off.", "results": [{"model": "with no outer waters", "equation": "[WOF₄(H₂O)] + H⁺ + e⁻ ⇌ [WF₄(OH)(H₂O)]", "known_error": "Against 76 potentials that were measured, or follow from measured constants, ωB97M-V's values with no outer waters were 0.47 V off on average (83% of their mean size), with a mean error of +0.43. The other methods' average misses were: PBE0-D3(BJ) 0.36, r²SCAN-D4 0.27, LC-ωPBE-D3(BJ) 0.44, CCSD(T) 0.29 (on 12). Between like-charged cases that differ only in the ion or the ligand, the 104 changes were off by 29% of their measured mean size, and 99% of the 83 of 0.2 V or more had the right sign. Within one oxidation state, the 46 changes were off by 18% of their measured mean size, and 100% of the 35 of 0.2 V or more had the right sign. The check of ωB97M-V, whose marks were 0.3 V, 50% and 85%, was missed. For the 4 with this case's charges, the mean error was +0.25. Too few have this ion or this ligand to give an error for those.", "standard potential against the hydrogen electrode, in V": {"ωB97M-V": -0.49, "PBE0-D3(BJ)": -0.58, "r²SCAN-D4": -0.89, "LC-ωPBE-D3(BJ)": -0.4}, "agreement": "The 4 methods agree in sign, and span 0.49, or 100% of ωB97M-V's value. They share the structures and the model of the water, whose errors aren't in that spread.", "in_another_continuum": {"ωB97M-V in C-PCM": -0.53}}], "change_per_unit_of_pH_V": -0.059, "free_energy's_parts_kJ_per_mol, with H₂ as the reductant": {"ωB97M-V energy in a vacuum": 96.7, "ωB97M-V SMD solvation": -68.9, "B3LYP-D4 nuclear motion, with spin and symmetry": 19.3, "total with no outer waters": 47.1}, "species": [{"species": "[WOF₄(H₂O)]", "spin": "singlet", "coordination_number": 6, "shape": "distorted octahedral", "opposite_each_other": ["F and F", "F and F", "H₂O and O"], "bonds_to_the_centre": [{"donor": "F", "B3LYP-D4_lengths_Å": [1.881, 1.882, 1.884, 1.885], "ωB97M-V_bond_orders": [0.71, 0.71, 0.71, 0.71]}, {"donor": "O", "B3LYP-D4_lengths_Å": [1.693], "ωB97M-V_bond_orders": [1.91]}, {"donor": "H₂O", "B3LYP-D4_lengths_Å": [2.295], "ωB97M-V_bond_orders": [0.23]}], "ωB97M-V_charges_e": {"W": 2.35, "F, on average": -0.5, "O": -0.53, "H₂O": 0.16}, "most_positive_proton": {"on": "O", "ωB97M-V_charge_e": 0.449, "B3LYP-D4_bond_length_Å": 0.973}, "ωB97M-V_levels_eV": {"highest filled": -12.825, "lowest empty": -1.131}, "ωB97M-V_dipole_D": 6.41, "ωB97M-V_SMD_solvation_energy_kJ_per_mol": -59.8, "B3LYP-D4_zero_point_energy_kJ_per_mol": 95.4, "symmetry_number": 4, "searched": {"relaxations by the learned potential": 352, "constitutions ranked by DFT": 14, "forms that DFT began to relax": 5}, "B3LYP-D4_harmonic_wavenumbers_cm⁻¹": "61 133 151 169 194 210 224 280 287 296 305 362 594 614 616 633 668 1030 1585 3732 3803", "B3LYP-D4_atoms_Å": "W 0.000 0.000 0.000; F 1.234 -0.304 -1.388; F 0.197 1.851 -0.295; F 0.292 -1.773 0.566; F -0.655 0.388 1.720; O -1.454 -0.230 -0.836; O 1.965 0.311 1.146; H 2.015 0.974 1.856; H 2.804 0.369 0.656", "its_clusters_with_outer_waters": [{"hydrogen_bonds_given_to_the_outer_waters": 2, "hydrogen_bonds_taken_from_them": 2, "ωB97M-V_charge_on_them_e": 0.17, "B3LYP-D4_bonds_to_the_centre_Å": {"F": [1.88, 1.884, 1.884, 1.902], "O": [1.702], "H₂O": [2.2]}, "ωB97M-V_chemical_potential_less_that_with_no_outer_waters_kJ_per_mol": 9.1}], "the_first_cluster's_B3LYP-D4_atoms_Å": "W 0.000 0.000 0.000; F 0.442 0.659 -1.729; F -1.061 1.529 0.269; F 1.490 -1.148 -0.115; F -0.097 -0.375 1.844; O -1.215 -1.074 -0.518; O 1.569 1.405 0.637; H 1.385 2.394 0.579; H 2.532 1.253 0.292; O 4.133 3.118 -2.002; H 3.162 3.279 -2.112; H 4.486 3.948 -1.647; O -2.939 1.246 2.922; H -2.121 1.572 3.366; H -3.566 1.076 3.640; O 3.925 1.026 -0.244; H 4.128 1.802 -0.823; H 4.577 1.025 0.500; O 1.050 3.980 0.492; H 0.253 4.158 1.066; H 1.763 4.536 0.844; O 3.812 -0.515 3.559; H 3.091 0.154 3.619; H 4.097 -0.665 4.473; O -1.005 6.933 3.129; H -1.049 6.004 2.795; H -1.719 6.993 3.781; O -0.649 2.372 4.009; H -0.687 2.617 4.946; H 0.259 2.006 3.863; O -3.474 3.393 1.290; H -4.223 3.900 1.638; H -3.398 2.603 1.881; O 1.891 1.489 3.418; H 1.793 1.440 2.440; H 2.431 2.281 3.571; O 5.588 0.789 1.918; H 5.824 1.625 2.349; H 4.999 0.325 2.564; O -1.034 4.362 2.131; H -0.877 3.703 2.850; H -1.915 4.106 1.761; O 1.395 3.424 -2.217; H 1.177 3.707 -1.301; H 1.074 2.508 -2.259"}, {"species": "[WF₄(OH)(H₂O)]", "spin": "doublet", "spins_tried": ["doublet"], "ωB97M-V_⟨S²⟩": 0.753, "coordination_number": 6, "shape": "octahedral", "opposite_each_other": ["F and F", "F and H₂O", "F and OH"], "bonds_to_the_centre": [{"donor": "F", "B3LYP-D4_lengths_Å": [1.9, 1.915, 1.942, 1.945], "ωB97M-V_bond_orders": [0.68, 0.69, 0.62, 0.62]}, {"donor": "OH", "B3LYP-D4_lengths_Å": [1.813], "ωB97M-V_bond_orders": [1.18]}, {"donor": "H₂O", "B3LYP-D4_lengths_Å": [2.145], "ωB97M-V_bond_orders": [0.37]}], "ωB97M-V_charges_e": {"W": 2.18, "F, on average": -0.56, "OH": -0.19, "H₂O": 0.24}, "ωB97M-V_spin_on_the_centre": 0.89, "most_positive_proton": {"on": "O", "ωB97M-V_charge_e": 0.463, "B3LYP-D4_bond_length_Å": 0.97}, "ωB97M-V_levels_eV": {"highest filled": -8.654, "lowest empty": -0.348}, "ωB97M-V_dipole_D": 12.35, "ωB97M-V_SMD_solvation_energy_kJ_per_mol": -128.7, "B3LYP-D4_zero_point_energy_kJ_per_mol": 120.0, "symmetry_number": 1, "searched": {"relaxations by the learned potential": 176, "constitutions ranked by DFT": 9, "forms that DFT began to relax": 9}, "B3LYP-D4_harmonic_wavenumbers_cm⁻¹": "72 120 131 151 162 195 208 211 253 265 336 376 424 450 544 555 580 619 742 795 1597 3701 3774 3800", "B3LYP-D4_atoms_Å": "W 0.000 0.000 0.000; F -1.434 0.052 1.309; F 1.224 -0.108 -1.508; F -1.376 -0.068 -1.308; F 0.015 -1.911 0.129; O 1.310 0.365 1.198; O -0.230 2.109 -0.321; H 1.973 0.831 1.732; H 0.425 2.584 -0.863; H -0.462 2.683 0.431"}], "run_times": ["a search by a learned potential (OrbMol-v2, with a cheap continuum), with single points by B3LYP-D4 in C-PCM water in PySCF, 2 runs (3 to 12 atoms): 18 to 127 s each on 8 vCPUs (AMD EPYC).", "relaxation of the likeliest forms by B3LYP-D4 in C-PCM water, in PySCF, 3 runs (9 to 13 atoms): 103 to 559 s each on 8 vCPUs (AMD EPYC, Intel Xeon).", "a search by a learned potential (OrbMol-v2, with a cheap continuum), with single points and forces by B3LYP-D4 in C-PCM water in PySCF, 2 runs (13 to 15 atoms): 124 to 184 s each on 8 vCPUs (AMD EPYC, Intel Xeon).", "relaxation of the likeliest forms by B3LYP-D4 in C-PCM water, in PySCF (3 atoms): 17 s on 4 vCPUs (AMD EPYC).", "vibrations by B3LYP-D4 in C-PCM water, in PySCF, 4 runs (2 to 9 atoms): 5 to 219 s each on 4 vCPUs (AMD EPYC).", "def2-TZVPD single points in PySCF, in four functionals in SMD water, and in ωB97M-V also in C-PCM and a vacuum, 10 runs (2 to 13 atoms): 5 to 424 s each on 4 vCPUs (AMD EPYC).", "a search for forms with more bound waters by a learned potential (OrbMol-v2, with a cheap continuum), with single points by B3LYP-D4 in C-PCM water in PySCF (12 atoms): 24 s on 8 vCPUs (Intel Xeon).", "a search of outer waters by a learned potential (OrbMol-v2, with a cheap continuum), 2 runs (45 to 46 atoms): 598 to 678 s each on 32 vCPUs (AMD EPYC, Intel Xeon).", "relaxation with outer waters by B3LYP-D4 in C-PCM water, in PySCF, 4 runs (45 to 46 atoms): 580 to 2,348 s each on 16 vCPUs (AMD EPYC).", "a search of outer waters by a learned potential (OrbMol-v2, with a cheap continuum), with a closed-shell stand-in for the centre, 2 runs (45 to 46 atoms): 762 to 1,168 s each on 32 vCPUs (AMD EPYC, Intel Xeon).", "vibrations with outer waters by B3LYP-D4 in C-PCM water, in PySCF, 2 runs (45 atoms): 1,319 to 1,802 s each on 32 vCPUs (AMD EPYC, Intel Xeon).", "def2-TZVPD single points in PySCF, in three functionals in SMD water (45 atoms): 1,129 s on 16 vCPUs (AMD EPYC).", "vibrations by B3LYP-D4 in C-PCM water, in PySCF (10 atoms): 96 s on 16 vCPUs (AMD EPYC).", "relaxation by B3LYP-D4 in C-PCM water, in PySCF (2 atoms): 17 s on 4 vCPUs (AMD EPYC)."]}